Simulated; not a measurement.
{"formula": "Y2Pt2Sn", "space_group": "Cmmm", "property": "electric field gradients and quadrupole couplings", "method": {"name": "r²SCAN", "program": "dft", "known_error": "These runs use's own PAW data, which differ from the ground state's."}, "notes": ["The gradients are for atoms at rest. Vzz is the tensor's principal value of largest size.", "Spin–orbit coupling is left out, which can move the gradients at and beside Pt and Sn. In our tests it moved some heavy elements' by next to nothing, and Bi's in Bi₂Se₃ by over half.", "We haven't compared a gradient at Pt with measurement, so the known error doesn't cover it."], "caution": "Some of these results are doubtful; see the notes after them.", "structure": {"cell": {"a": 4.275, "b": 14.495, "c": 3.634}, "sites": [["Y", "4i", 0, 0.1354, 0], ["Pt", "4j", 0, 0.3115, 0.5], ["Sn", "2c", 0.5, 0, 0.5]], "relaxed_in": "r²SCAN", "starting_structure": "a calculated one from the Alexandria database"}, "values": {"sites": {"Y": {"Vzz_1e21_V_per_m2": 4.0, "asymmetry": 0.64}, "Pt": {"Vzz_1e21_V_per_m2": 38.8, "asymmetry": 0.44, "Vzz_axis": "along c"}, "Sn": {"Vzz_1e21_V_per_m2": 15.4, "asymmetry": 0.72}}}, "ground_state": {"method": "r²SCAN", "program": "dft", "energy_above_hull_meV_per_atom": 72, "magnetic_order": "none"}, "notes_on_the_results": {"notes": ["By Löwdin's projections in the DFT code, Pt's d orbitals hold 9.07 electrons, and dxy + dx²−y² − (dxz + dyz)/2 − dz² is −0.03, with z along the axis of Vzz. These counts move charge from anions to cations, so they compare only between sites with like neighbours, and to about 0.03 electron. A positive imbalance makes Vzz more positive, but uneven p orbitals, which aren't counted, often outweigh it.", "The gradient at Pt is what is left of large parts that cancel.", "At Y and Sn, a coarser mesh of k-points may change the gradient by up to a quarter, or by 0.04 × 10²¹ V/m² where it is small."]}, "run_times": {"this_property": ["r²SCAN single point with electric field gradients (5 atoms, 3,528 k-points): 68 s on 4 vCPUs (Intel Xeon).", "r²SCAN single point with electric field gradients on a coarser k-mesh as a check (5 atoms, 1,650 k-points): 52 s on 4 vCPUs (Intel Xeon).", "r²SCAN single point (5 atoms, 768 k-points): 30 s on 4 vCPUs (AMD EPYC).", "Together these used 10 vCPU-minutes."]}}